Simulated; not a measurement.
{"material": "Au₂Ga on AlGaAs₂(001)", "family": "metallic compounds on III–V and II–VI semiconductors", "design": {"semiconductor": "AlGaAs2", "face": "(001)", "contact": "Au2Ga"}, "name": "Au₂Ga on AlGaAs₂(001)", "semiconductor": "AlGaAs2", "semiconductor_face": "(001)", "contact": "Au2Ga", "contact_structure": "relaxed from COD 1510410", "contact_space_group": "Cmc2_1", "spin": "none, so any magnetic order is left out", "terminating_element": null, "segregated_element": null, "method": "Periodic cells of alternating semiconductor and contact, each with two interfaces and its own orientation of the contact, which takes the strain. The learned potential PET-MAD chose each cell's endings and arrangement. Our DFT code then relaxed all but the semiconductor's middle in r²SCAN (PAW, 480 eV). A barrier joins r²SCAN's Fermi level to the bulk's HSE06 band edges through the electrostatic potential in that middle, with spin–orbit coupling in the valence edge. It and the interface energy are means of the cell's two interfaces. The interface energy is against the bulk semiconductor and the strained contact, whose strain energy is the learned potential's, at the chemical potentials given, which are in the middle of any range that is left free, and against the pure element for any added atoms. That with no reservoir has each cell at the potentials that favour it least, of those that the two crystals allow with the difference between the two mixed elements held as given. A relaxation has settled once its forces are under 0.12 eV/Å and the next step promises under 0.03 eV, or once they are under 0.35 eV/Å and two steps have gained under 0.03 eV.", "check_against_measurements": {"summary": "This method failed its comparison with measurements on such contacts. Against 47 published barriers of cleanly laid contacts on III–V crystals, nearly all pure metals and two on an antimony-covered face, it was 0.30 eV off (root mean square), and 0.19 eV too low on average. The difference between two contacts on one crystal was 0.22 eV off, which is worse than the 0.17 eV of predicting none, though the difference between two semiconductors under one metal did beat that. These compounds, the ordered alloys and interface energies are unchecked. So these values are this method's, and aren't known to be a real contact's.", "properties": {}}, "notes": ["arsenic's chemical potential is against its layers as r²SCAN relaxed them, which lie much further apart than in grey arsenic", "every interface is clean and at 0 K; the search lets the outer 3 to 4 Å of each crystal mix, which for a reactive metal can take up most or all of the contact, as that may be only 11 Å thick", "the search is short and can miss the lowest arrangement, and the barriers have no image lowering or band bending", "the k-mesh is shifted to leave out the zone's centre, so states at a band's very edge aren't sampled; a negative barrier means that the Fermi level lies in the band, and its size is rough", "VASP supplied the band edges' small steps from the k-mesh to the true extrema, and the spin–orbit shift", "the two mixed elements' chemical potentials differ as the energies of formation of AlAs and GaAs do, or as nearly as the contact allows", "AlGaAs₂ is an ordered crystal, which stands for the alloy with equal parts", "a parent compound's calculated gap is 0.2 to 0.4 eV too narrow, so this crystal's is probably narrower than the real alloy's"], "caution": "Some of these results are doubtful; see the notes after them.", "electron_barrier_eV": 1.09, "hole_barrier_eV": 0.65, "hse06_band_gap_eV": 1.74, "interface_energy_J_per_m2": 0.46, "interface_energy_with_no_reservoir_J_per_m2": 0.55, "values_are": "means over the cells", "cells_without_a_result": 0, "barrier_standard_error_eV": 0.08, "barrier_standard_error_is": "from the 0.14 eV by which such a contact's cells usually scatter", "chemical_potentials_against_the_elements_eV": {"Al": -0.55, "Ga": -0.21, "As": -0.69, "Au": -0.1}, "cells": [{"contact_face": "(010)", "contact_strains_percent": [4.7, -6.7], "area_angstrom2": 112.8, "formula": "Al28As49Au77Ga68", "electron_barrier_eV": 1.06, "hole_barrier_eV": 0.68, "interface_energy_J_per_m2": 0.45, "k_mesh": [4, 2, 1], "largest_force_eV_per_angstrom": 0.05, "relaxation_settled": true, "thickest_mixed_layer_angstrom": 0.0, "contact_atoms": 117, "contact_atoms_over_3.6_angstrom_from_the_semiconductors": 90, "structure_from_the_learned_potential": {"lattice_angstrom": [[4.015, 8.029, 0.0], [-12.044, 4.015, 0.0], [-5.401, -2.225, 40.236]], "species": ["Ga", "Ga", "Ga", "Ga", "Au", "Au", "Au", "Au", "Au", "Au", "Au", "Au", "Ga", "Ga", "Ga", "Au", "Ga", "Ga", "Ga", "Au", "Au", "Au", "Au", "Au", "Au", "Au", "Au", "Au", "Au", "Al", "Al", "Al", "Al", "Al", "Al", "Al", "As", "As", "As", "As", "As", "As", "As", "Ga", "Ga", "Ga", "Ga", "Ga", "Ga", "Ga", "As", "As", "As", "As", "As", "As", "As", "Al", "Al", "Al", "Al", "Al", "Al", "Al", "As", "As", "As", "As", "As", "As", "As", "Ga", "Ga", "Ga", "Ga", "Ga", "Ga", "Ga", "As", "As", "As", "As", "As", "As", "As", "Al", "Al", "Al", "Al", "Al", "Al", "Al", "As", "As", "As", "As", "As", "As", "As", "Ga", "Ga", "Ga", "Ga", "Ga", "Ga", "Ga", "As", "As", "As", "As", "As", "As", "As", "Al", "Al", "Al", "Al", "Al", "Al", "Al", "As", "As", "As", "As", "As", "As", "As", "Ga", "Ga", "Ga", "Ga", "Ga", "Ga", "Ga", "Au", "Au", "Au", "Au", "Au", "Au", "Au", "Ga", "Ga", "Ga", "Ga", "Ga", "Au", "Au", "Au", "Au", "Au", "Au", "Au", "Au", "Au", "Au", "Au", "Ga", "Ga", "Ga", "Ga", "Ga", "Ga", "Ga", "Ga", "Ga", "Ga", "Au", "Au", "Au", "Au", "Au", "Au", "Au", "Au", "Au", "Au", "Au", "Au", "Au", "Au", "Au", "Ga", "Ga", "Ga", "Ga", "Ga", "Au", "Au", "Au", "Au", "Au", "Au", "Au", "Au", "Au", "Au", "Ga", "Ga", "Ga", "Ga", "Ga", "Au", "Au", "Au", "Au", "Au", "Au", "Au", "Au", "Au", "Au", "Au", "Au", "Au", "Au", "Au", "Ga", "Ga", "Ga", "Ga", "Ga"], "cartesian_positions_angstrom": [[-2.474, 4.121, -15.182], [-4.952, 10.13, -15.144], [-5.731, 2.788, -14.895], [0.493, 6.275, -14.545], [-9.667, 8.602, -14.388], [-6.834, 7.398, -14.402], [-7.651, 4.384, -14.28], [-0.375, 8.722, -14.106], [-10.041, 5.861, -14.138], [-1.853, 1.995, -13.816], [-2.098, 6.296, -13.68], [-4.658, 4.996, -13.928], [-7.988, 12.305, -13.599], [-4.421, 7.511, -13.284], [-7.99, 9.67, -12.716], [-3.671, 9.904, -12.941], [0.204, 3.304, -13.006], [-4.244, 2.73, -12.336], [-7.978, 6.06, -12.311], [0.158, 5.704, -11.962], [-2.127, 4.048, -11.715], [-9.71, 7.887, -11.542], [1.519, 8.183, -11.538], [-9.231, 3.958, -11.396], [-1.27, 8.215, -11.453], [-6.343, 4.031, -11.568], [-6.504, 8.0, -11.492], [0.14, -0.297, -11.072], [-3.874, 8.0, -10.729], [-1.978, 6.051, -10.112], [1.997, 6.05, -10.081], [-2.06, 2.144, -10.045], [-9.984, 5.96, -9.959], [-5.964, 5.954, -9.969], [-6.003, 9.989, -9.985], [-6.066, 2.099, -9.962], [-8.05, 10.032, -8.543], [0.004, 6.038, -8.564], [-3.956, 5.98, -8.533], [-4.027, 2.025, -8.53], [-0.02, 2.013, -8.606], [-7.987, 6.013, -8.493], [-4.031, 10.051, -8.465], [-8.038, 8.013, -7.082], [-0.028, 0.007, -7.122], [-0.002, 8.03, -7.115], [0.012, 4.033, -7.136], [-3.991, 3.984, -7.066], [-4.006, 7.999, -7.083], [-8.028, 4.048, -7.042], [-10.064, 4.019, -5.675], [1.998, 4.016, -5.676], [-6.006, 4.014, -5.656], [-6.021, 8.03, -5.671], [2.001, 8.034, -5.678], [-1.978, 4.012, -5.673], [-1.999, 8.026, -5.672], [-6.022, 10.037, -4.256], [-10.037, 6.022, -4.256], [-6.022, 2.007, -4.256], [-6.022, 6.022, -4.256], [2.007, 6.022, -4.256], [-2.007, 2.007, -4.256], [-2.007, 6.022, -4.256], [-4.015, 10.037, -2.844], [-8.029, 6.022, -2.844], [-4.015, 2.007, -2.844], [-4.015, 6.022, -2.844], [-8.029, 10.037, -2.844], [0.0, 2.007, -2.844], [0.0, 6.022, -2.844], [-8.029, 4.015, -1.422], [-8.029, 8.029, -1.422], [-4.015, 4.015, -1.422], [-4.015, 8.029, -1.422], [0.0, 0.0, -1.422], [0.0, 4.015, -1.422], [0.0, 8.029, -1.422], [-10.037, 4.015, 0.0], [2.007, 4.015, 0.0], [-6.022, 4.015, 0.0], [-6.022, 8.029, 0.0], [2.007, 8.029, 0.0], [-2.007, 4.015, 0.0], [-2.007, 8.029, 0.0], [-6.022, 10.037, 1.411], [-10.037, 6.022, 1.411], [-6.022, 2.007, 1.411], [-6.022, 6.022, 1.411], [2.007, 6.022, 1.411], [-2.007, 2.007, 1.411], [-2.007, 6.022, 1.411], [-4.015, 10.037, 2.822], [-8.029, 6.022, 2.822], [-4.015, 2.007, 2.822], [-4.015, 6.022, 2.822], [-8.029, 10.037, 2.822], [0.0, 2.007, 2.822], [0.0, 6.022, 2.822], [-8.029, 4.015, 4.245], [-8.029, 8.029, 4.245], [-4.015, 4.015, 4.245], [-4.015, 8.029, 4.245], [0.0, 0.0, 4.245], [0.0, 4.015, 4.245], [0.0, 8.029, 4.245], [-10.03, 3.954, 5.675], [2.009, 4.025, 5.653], [-6.031, 3.983, 5.701], [-6.009, 8.04, 5.703], [2.001, 8.01, 5.646], [-2.005, 4.056, 5.664], [-2.014, 8.051, 5.694], [-10.041, 6.001, 6.986], [-2.025, 2.012, 6.984], [-5.99, 6.01, 7.076], [2.0, 6.022, 7.079], [-1.964, 6.055, 7.11], [-2.063, 10.023, 7.17], [-6.0, 10.02, 7.186], [-8.06, 6.046, 8.404], [-0.015, 1.978, 8.35], [-3.978, 1.958, 8.437], [-8.071, 10.084, 8.529], [-3.976, 6.015, 8.516], [0.042, 6.008, 8.558], [-4.034, 10.011, 8.744], [-8.262, 8.035, 9.865], [0.016, 3.897, 9.861], [-0.022, 0.089, 9.928], [-3.831, 3.936, 9.886], [-8.095, 4.164, 9.99], [0.178, 8.051, 9.984], [-4.143, 7.897, 10.164], [-5.845, 4.834, 11.234], [-10.139, 7.606, 11.484], [-1.907, 3.284, 11.447], [-10.18, 4.502, 11.557], [2.129, 8.464, 11.6], [-6.423, 7.673, 11.503], [-1.801, 8.218, 11.494], [-1.769, 5.731, 11.948], [1.921, 6.026, 12.292], [-5.148, 2.553, 12.046], [-6.342, 10.076, 12.18], [-7.886, 5.285, 12.594], [-4.063, 6.782, 12.572], [0.088, 2.397, 13.203], [-3.221, 1.916, 13.668], [-8.493, 7.513, 13.746], [-8.81, 3.245, 13.996], [-0.022, 5.35, 13.811], [-8.161, 10.34, 13.989], [-2.662, 9.253, 14.003], [-5.692, 8.591, 14.363], [-5.811, 4.027, 14.181], [-2.925, 4.715, 14.191], [-0.473, 7.811, 14.523], [-1.155, 0.571, 14.506], [-3.67, 7.054, 15.112], [-10.002, 5.477, 14.576], [-6.68, 6.292, 15.125], [-0.962, 4.02, 15.888], [-9.946, 9.032, 15.51], [-4.018, 3.319, 16.128], [-6.566, 9.85, 16.481], [-7.318, 2.571, 16.168], [-2.114, 8.335, 16.755], [-3.025, 1.019, 16.439], [-5.494, 7.504, 17.116], [0.236, 1.838, 16.431], [-8.871, 6.931, 16.578], [0.173, 6.285, 16.731], [-8.824, 11.115, 16.695], [-2.818, 5.512, 17.074], [-9.371, 4.06, 16.79], [-6.06, 4.662, 17.042], [1.24, 4.009, 18.352], [-7.643, 8.711, 18.575], [-1.58, 2.977, 18.327], [-4.168, 9.553, 18.508], [-4.992, 2.318, 18.448], [0.363, 8.101, 18.765], [-0.305, 0.692, 18.779], [-2.918, 7.276, 19.072], [-9.209, 5.785, 18.843], [-5.681, 6.135, 19.273], [-0.736, 5.729, 19.421], [2.376, 6.481, 19.331], [-3.551, 4.524, 19.596], [-10.207, 3.327, 19.451], [-7.224, 3.978, 19.492], [-7.743, 6.742, 20.747], [-4.465, 7.776, 21.112], [1.024, 2.041, 20.718], [-1.238, 8.412, 20.822], [-2.125, 1.147, 20.648], [2.141, 4.364, 20.941], [-6.672, 9.227, 20.986], [-1.128, 3.615, 21.06], [-3.295, 10.024, 21.218], [-4.238, 2.708, 21.312], [0.986, 6.573, 21.805], [0.152, -0.522, 21.758], [-2.009, 5.867, 21.976], [-8.492, 4.116, 22.008], [-5.281, 5.103, 21.761], [-9.372, 6.531, 23.152], [-6.291, 7.309, 23.243], [-0.711, 2.041, 23.095], [-2.477, 8.252, 23.493], [-3.678, 1.043, 23.357], [3.169, 5.233, 23.226], [-5.894, 10.094, 23.407], [-0.815, 4.081, 25.022], [-6.103, 3.011, 23.522], [-3.246, 3.956, 23.553], [2.471, 7.671, 23.89], [-10.592, 4.479, 23.944], [-0.38, 6.412, 23.961], [-7.401, 5.208, 24.233], [-3.975, 6.354, 24.18]]}, "structure_relaxed_in_r2scan": {"lattice_angstrom": [[4.015, 8.029, 0.0], [-12.044, 4.015, 0.0], [-5.356, -2.218, 40.203]], "species": ["Ga", "Ga", "Ga", "Ga", "Au", "Au", "Au", "Au", "Au", "Au", "Au", "Au", "Ga", "Ga", "Ga", "Au", "Ga", "Ga", "Ga", "Au", "Au", "Au", "Au", "Au", "Au", "Au", "Au", "Au", "Au", "Al", "Al", "Al", "Al", "Al", "Al", "Al", "As", "As", "As", "As", "As", "As", "As", "Ga", "Ga", "Ga", "Ga", "Ga", "Ga", "Ga", "As", "As", "As", "As", "As", "As", "As", "Al", "Al", "Al", "Al", "Al", "Al", "Al", "As", "As", "As", "As", "As", "As", "As", "Ga", "Ga", "Ga", "Ga", "Ga", "Ga", "Ga", "As", "As", "As", "As", "As", "As", "As", "Al", "Al", "Al", "Al", "Al", "Al", "Al", "As", "As", "As", "As", "As", "As", "As", "Ga", "Ga", "Ga", "Ga", "Ga", "Ga", "Ga", "As", "As", "As", "As", "As", "As", "As", "Al", "Al", "Al", "Al", "Al", "Al", "Al", "As", "As", "As", "As", "As", "As", "As", "Ga", "Ga", "Ga", "Ga", "Ga", "Ga", "Ga", "Au", "Au", "Au", "Au", "Au", "Au", "Au", "Ga", "Ga", "Ga", "Ga", "Ga", "Au", "Au", "Au", "Au", "Au", "Au", "Au", "Au", "Au", "Au", "Au", "Ga", "Ga", "Ga", "Ga", "Ga", "Ga", "Ga", "Ga", "Ga", "Ga", "Au", "Au", "Au", "Au", "Au", "Au", "Au", "Au", "Au", "Au", "Au", "Au", "Au", "Au", "Au", "Ga", "Ga", "Ga", "Ga", "Ga", "Au", "Au", "Au", "Au", "Au", "Au", "Au", "Au", "Au", "Au", "Ga", "Ga", "Ga", "Ga", "Ga", "Au", "Au", "Au", "Au", "Au", "Au", "Au", "Au", "Au", "Au", "Au", "Au", "Au", "Au", "Au", "Ga", "Ga", "Ga", "Ga", "Ga"], "cartesian_positions_angstrom": [[-2.503, 4.137, -15.314], [-4.979, 10.087, -15.149], [-5.703, 2.833, -14.865], [0.465, 6.262, -14.594], [-9.711, 8.54, -14.429], [-6.876, 7.434, -14.37], [-7.616, 4.402, -14.18], [-0.411, 8.714, -14.119], [-10.052, 5.773, -13.927], [-1.887, 2.028, -13.896], [-2.107, 6.333, -13.786], [-4.535, 4.881, -13.761], [-8.106, 12.286, -13.533], [-4.442, 7.485, -13.385], [-8.012, 9.585, -12.738], [-3.669, 9.878, -12.959], [0.17, 3.379, -13.139], [-4.236, 2.639, -12.283], [-7.947, 6.105, -12.216], [0.105, 5.724, -11.992], [-2.121, 4.004, -11.684], [-9.782, 7.911, -11.526], [1.548, 8.184, -11.535], [-9.251, 3.954, -11.455], [-1.227, 8.215, -11.438], [-6.337, 4.029, -11.537], [-6.421, 8.022, -11.482], [0.146, -0.38, -11.066], [-3.808, 7.921, -10.802], [-1.952, 6.026, -10.098], [1.981, 6.044, -10.072], [-2.058, 2.125, -10.011], [-9.965, 5.945, -9.973], [-5.984, 5.96, -9.949], [-5.988, 10.014, -9.984], [-6.062, 2.085, -9.96], [-8.048, 10.035, -8.545], [0.007, 6.039, -8.538], [-3.952, 5.976, -8.541], [-4.032, 2.02, -8.518], [-0.003, 2.024, -8.606], [-7.993, 6.013, -8.471], [-4.027, 10.048, -8.476], [-8.034, 8.011, -7.073], [-0.027, 0.013, -7.133], [-0.004, 8.032, -7.103], [0.019, 4.029, -7.128], [-3.992, 3.985, -7.064], [-4.004, 8.001, -7.099], [-8.028, 4.036, -7.042], [-10.066, 4.019, -5.676], [2.001, 4.018, -5.669], [-6.008, 4.015, -5.654], [-6.012, 8.03, -5.672], [2.002, 8.036, -5.677], [-1.976, 4.012, -5.671], [-2.003, 8.027, -5.669], [-6.022, 10.037, -4.256], [-10.037, 6.022, -4.256], [-6.022, 2.007, -4.256], [-6.022, 6.022, -4.256], [2.007, 6.022, -4.256], [-2.007, 2.007, -4.256], [-2.007, 6.022, -4.256], [-4.015, 10.037, -2.844], [-8.029, 6.022, -2.844], [-4.015, 2.007, -2.844], [-4.015, 6.022, -2.844], [-8.029, 10.037, -2.844], [0.0, 2.007, -2.844], [0.0, 6.022, -2.844], [-8.029, 4.015, -1.422], [-8.029, 8.029, -1.422], [-4.015, 4.015, -1.422], [-4.015, 8.029, -1.422], [0.0, 0.0, -1.422], [0.0, 4.015, -1.422], [0.0, 8.029, -1.422], [-10.037, 4.015, 0.0], [2.007, 4.015, 0.0], [-6.022, 4.015, 0.0], [-6.022, 8.029, 0.0], [2.007, 8.029, 0.0], [-2.007, 4.015, 0.0], [-2.007, 8.029, 0.0], [-6.022, 10.037, 1.411], [-10.037, 6.022, 1.411], [-6.022, 2.007, 1.411], [-6.022, 6.022, 1.411], [2.007, 6.022, 1.411], [-2.007, 2.007, 1.411], [-2.007, 6.022, 1.411], [-4.015, 10.037, 2.822], [-8.029, 6.022, 2.822], [-4.015, 2.007, 2.822], [-4.015, 6.022, 2.822], [-8.029, 10.037, 2.822], [0.0, 2.007, 2.822], [0.0, 6.022, 2.822], [-8.029, 4.015, 4.245], [-8.029, 8.029, 4.245], [-4.015, 4.015, 4.245], [-4.015, 8.029, 4.245], [0.0, 0.0, 4.245], [0.0, 4.015, 4.245], [0.0, 8.029, 4.245], [-10.032, 3.961, 5.672], [2.005, 4.013, 5.645], [-6.035, 3.988, 5.697], [-6.01, 8.041, 5.696], [1.999, 8.013, 5.637], [-2.007, 4.051, 5.656], [-2.019, 8.048, 5.683], [-10.053, 5.998, 7.011], [-2.022, 2.009, 6.994], [-6.008, 6.014, 7.084], [1.993, 6.013, 7.061], [-1.982, 6.048, 7.1], [-2.071, 10.02, 7.165], [-5.996, 10.022, 7.182], [-8.069, 6.049, 8.427], [-0.029, 1.97, 8.38], [-3.984, 1.96, 8.426], [-8.079, 10.079, 8.499], [-3.994, 6.01, 8.514], [0.028, 5.995, 8.529], [-4.028, 10.03, 8.748], [-8.255, 8.058, 9.865], [-0.022, 3.909, 9.88], [-0.027, 0.049, 9.935], [-3.874, 3.929, 9.881], [-8.078, 4.182, 10.036], [0.167, 8.03, 9.944], [-4.148, 7.897, 10.145], [-5.83, 4.789, 11.288], [-10.148, 7.584, 11.464], [-1.959, 3.283, 11.44], [-10.175, 4.509, 11.534], [2.081, 8.453, 11.574], [-6.399, 7.677, 11.479], [-1.797, 8.216, 11.47], [-1.697, 5.716, 11.93], [1.98, 5.999, 12.249], [-5.094, 2.522, 12.119], [-6.478, 10.097, 12.134], [-7.884, 5.221, 12.663], [-4.007, 6.795, 12.551], [0.058, 2.358, 13.168], [-3.132, 1.93, 13.71], [-8.523, 7.469, 13.725], [-8.912, 3.192, 13.996], [0.03, 5.431, 13.822], [-8.183, 10.267, 14.042], [-2.699, 9.258, 13.994], [-5.712, 8.537, 14.295], [-5.87, 4.013, 14.213], [-2.908, 4.743, 14.148], [-0.501, 7.889, 14.542], [-1.128, 0.51, 14.527], [-3.717, 7.034, 15.14], [-10.026, 5.463, 14.559], [-6.719, 6.268, 15.156], [-0.936, 4.013, 15.813], [-9.956, 8.984, 15.578], [-3.992, 3.311, 16.064], [-6.532, 9.859, 16.409], [-7.325, 2.623, 16.181], [-2.194, 8.366, 16.75], [-3.005, 1.033, 16.474], [-5.544, 7.526, 17.107], [0.201, 1.829, 16.411], [-8.871, 6.882, 16.577], [0.142, 6.303, 16.691], [-8.816, 11.065, 16.739], [-2.759, 5.468, 17.046], [-9.396, 4.055, 16.818], [-5.966, 4.652, 17.055], [1.298, 4.079, 18.313], [-7.65, 8.77, 18.511], [-1.51, 2.992, 18.327], [-4.22, 9.598, 18.525], [-4.956, 2.327, 18.466], [0.359, 8.07, 18.736], [-0.298, 0.66, 18.745], [-2.912, 7.277, 19.031], [-9.216, 5.828, 18.864], [-5.574, 6.096, 19.241], [-0.673, 5.744, 19.433], [2.396, 6.487, 19.399], [-3.412, 4.57, 19.636], [-10.181, 3.414, 19.516], [-7.199, 4.043, 19.489], [-7.653, 6.803, 20.664], [-4.483, 7.848, 21.029], [0.957, 2.084, 20.636], [-1.252, 8.39, 20.76], [-2.128, 1.142, 20.597], [2.188, 4.337, 20.975], [-6.701, 9.277, 20.946], [-1.156, 3.593, 21.036], [-3.27, 10.055, 21.144], [-4.295, 2.726, 21.202], [1.048, 6.55, 21.877], [0.088, -0.528, 21.752], [-1.794, 5.821, 22.072], [-8.496, 4.122, 21.978], [-5.142, 5.195, 21.774], [-9.362, 6.559, 23.039], [-6.267, 7.379, 23.192], [-0.769, 2.034, 23.07], [-2.444, 8.217, 23.414], [-3.663, 1.056, 23.245], [3.174, 5.248, 23.314], [-5.948, 10.164, 23.402], [-0.804, 4.116, 25.004], [-6.054, 3.012, 23.391], [-3.216, 3.938, 23.514], [2.473, 7.705, 23.966], [-10.627, 4.553, 23.88], [-0.294, 6.492, 24.086], [-7.346, 5.238, 24.09], [-3.957, 6.339, 24.148]]}}, {"contact_face": "(001)", "contact_strains_percent": [0.1, -6.2], "area_angstrom2": 112.8, "formula": "Al28As49Au66Ga59", "electron_barrier_eV": 1.1, "hole_barrier_eV": 0.64, "interface_energy_J_per_m2": 0.48, "k_mesh": [4, 2, 1], "largest_force_eV_per_angstrom": 0.036, "relaxation_settled": true, "thickest_mixed_layer_angstrom": 0.0, "contact_atoms": 98, "contact_atoms_over_3.6_angstrom_from_the_semiconductors": 68, "structure_from_the_learned_potential": {"lattice_angstrom": [[-8.029, 4.015, 0.0], [-4.015, -12.044, 0.0], [-2.0, -3.851, 36.789]], "species": ["Au", "Au", "Au", "Au", "Ga", "Ga", "Ga", "Ga", "Ga", "Ga", "Ga", "Au", "Au", "Au", "Ga", "Au", "Au", "Au", "Au", "Au", "Au", "Au", "Au", "Au", "Al", "Al", "Al", "Al", "Al", "Al", "Al", "As", "As", "As", "As", "As", "As", "As", "Ga", "Ga", "Ga", "Ga", "Ga", "Ga", "Ga", "As", "As", "As", "As", "As", "As", "As", "Al", "Al", "Al", "Al", "Al", "Al", "Al", "As", "As", "As", "As", "As", "As", "As", "Ga", "Ga", "Ga", "Ga", "Ga", "Ga", "Ga", "As", "As", "As", "As", "As", "As", "As", "Al", "Al", "Al", "Al", "Al", "Al", "Al", "As", "As", "As", "As", "As", "As", "As", "Ga", "Ga", "Ga", "Ga", "Ga", "Ga", "Ga", "As", "As", "As", "As", "As", "As", "As", "Al", "Al", "Al", "Al", "Al", "Al", "Al", "As", "As", "As", "As", "As", "As", "As", "Ga", "Ga", "Ga", "Ga", "Ga", "Ga", "Ga", "Au", "Au", "Au", "Au", "Au", "Au", "Au", "Ga", "Ga", "Ga", "Ga", "Ga", "Ga", "Ga", "Au", "Au", "Au", "Au", "Au", "Au", "Au", "Au", "Au", "Au", "Au", "Au", "Au", "Au", "Au", "Ga", "Ga", "Ga", "Ga", "Ga", "Ga", "Ga", "Ga", "Au", "Au", "Au", "Au", "Au", "Au", "Au", "Au", "Au", "Au", "Au", "Au", "Au", "Au", "Au", "Au", "Ga", "Ga", "Ga", "Ga", "Ga", "Ga", "Ga", "Ga", "Au", "Au", "Au", "Au", "Au", "Au", "Au", "Au", "Au", "Au", "Au", "Au"], "cartesian_positions_angstrom": [[-5.585, 1.142, -14.576], [-7.434, -4.935, -14.345], [-8.235, -8.271, -14.237], [-6.152, -1.945, -13.936], [-10.79, -7.542, -14.014], [-8.641, -2.768, -13.719], [-8.015, -0.016, -13.772], [-6.004, -9.778, -13.585], [-3.937, -7.339, -12.584], [-3.826, -0.583, -13.009], [-4.459, -3.754, -12.604], [-7.487, 2.251, -12.628], [-2.252, -2.509, -12.475], [-2.402, -5.357, -12.436], [-7.925, -6.292, -12.29], [-3.695, -9.877, -12.112], [-3.946, 1.855, -11.982], [-6.697, -3.983, -11.539], [-5.982, -0.082, -11.64], [-6.144, -8.002, -11.445], [-9.714, -7.947, -11.544], [-9.542, -4.074, -11.485], [-1.488, 0.056, -11.454], [-8.604, 0.023, -10.729], [-6.071, 1.999, -10.096], [-6.099, -2.005, -10.051], [-6.075, -5.929, -9.995], [-6.03, -10.103, -9.927], [-9.97, -2.06, -9.977], [-1.985, -1.883, -9.95], [-10.058, -6.035, -9.933], [-4.052, -2.008, -8.617], [-4.012, -5.993, -8.609], [-4.071, 1.981, -8.546], [-8.003, 2.018, -8.502], [-4.023, -10.003, -8.483], [-8.039, -6.026, -8.487], [-8.009, -2.018, -8.463], [-4.001, -3.995, -7.15], [-4.026, -0.018, -7.124], [-8.028, -8.054, -7.105], [-4.024, -7.982, -7.105], [-4.01, -12.011, -7.062], [-8.022, 0.012, -7.056], [-8.025, -4.047, -7.047], [-10.025, -8.034, -5.662], [-10.049, -4.003, -5.665], [-2.021, -4.011, -5.678], [-6.023, -8.026, -5.675], [-5.99, -4.015, -5.676], [-6.008, -0.005, -5.662], [-2.022, -0.007, -5.677], [-6.022, 2.007, -4.256], [-10.037, -6.022, -4.256], [-2.007, -6.022, -4.256], [-6.022, -10.037, -4.256], [-6.022, -6.022, -4.256], [-6.022, -2.007, -4.256], [-2.007, -2.007, -4.256], [-4.015, 2.007, -2.844], [-8.029, -6.022, -2.844], [-8.029, -2.007, -2.844], [-4.015, -10.037, -2.844], [-4.015, -6.022, -2.844], [-4.015, -2.007, -2.844], [-8.029, 2.007, -2.844], [-8.029, -8.029, -1.422], [-8.029, -4.015, -1.422], [-8.029, 0.0, -1.422], [-4.015, -8.029, -1.422], [-4.015, -4.015, -1.422], [-4.015, 0.0, -1.422], [0.0, 0.0, -1.422], [-10.037, -8.029, 0.0], [-10.037, -4.015, 0.0], [-2.007, -4.015, 0.0], [-6.022, -8.029, 0.0], [-6.022, -4.015, 0.0], [-6.022, 0.0, 0.0], [-2.007, 0.0, 0.0], [-6.022, 2.007, 1.411], [-10.037, -6.022, 1.411], [-2.007, -6.022, 1.411], [-6.022, -10.037, 1.411], [-6.022, -6.022, 1.411], [-6.022, -2.007, 1.411], [-2.007, -2.007, 1.411], [-4.015, 2.007, 2.822], [-8.029, -6.022, 2.822], [-8.029, -2.007, 2.822], [-4.015, -10.037, 2.822], [-4.015, -6.022, 2.822], [-4.015, -2.007, 2.822], [-8.029, 2.007, 2.822], [-8.029, -8.029, 4.245], [-8.029, -4.015, 4.245], [-8.029, 0.0, 4.245], [-4.015, -8.029, 4.245], [-4.015, -4.015, 4.245], [-4.015, 0.0, 4.245], [0.0, 0.0, 4.245], [-10.042, -8.066, 5.674], [-10.036, -4.011, 5.652], [-2.008, -3.977, 5.679], [-6.023, -8.071, 5.659], [-6.012, -3.993, 5.664], [-6.017, 0.021, 5.698], [-2.013, -0.035, 5.694], [-5.981, -6.036, 6.999], [-10.063, -6.038, 7.022], [-10.03, -1.988, 7.033], [-6.0, -1.99, 7.101], [-6.052, -10.076, 7.094], [-2.022, -2.009, 7.179], [-6.028, 2.009, 7.165], [-8.008, -6.043, 8.34], [-3.994, -6.027, 8.43], [-4.022, -10.04, 8.456], [-8.047, -1.938, 8.464], [-4.054, -2.012, 8.609], [-4.001, 1.978, 8.593], [-8.033, 2.007, 8.63], [-8.08, -4.019, 9.711], [-3.916, -8.012, 9.884], [-7.885, -7.965, 9.882], [-4.122, -4.098, 9.973], [-3.979, -11.98, 10.006], [-4.116, -0.006, 10.131], [-8.096, -0.025, 10.069], [-9.927, -4.622, 11.29], [-6.282, -4.5, 11.434], [-5.964, -7.519, 11.52], [-9.857, -7.625, 11.411], [-1.985, 0.16, 11.605], [-2.097, -4.151, 11.645], [-6.153, -0.198, 11.746], [-4.808, -9.678, 12.105], [-3.171, -1.933, 12.384], [-4.136, -5.713, 12.37], [-7.6, -2.391, 12.273], [-5.54, 2.195, 12.559], [-8.092, -6.08, 12.728], [-8.309, 0.925, 13.104], [-7.763, 3.409, 13.26], [-9.916, -2.548, 13.298], [-10.743, -5.869, 13.625], [-7.518, -8.584, 13.704], [-4.058, 0.467, 13.793], [-5.354, -2.328, 13.603], [-6.02, -5.187, 14.23], [-3.099, -4.006, 14.41], [-4.525, -7.654, 14.212], [-5.415, -10.451, 14.575], [-1.978, -1.197, 14.773], [-7.774, -3.083, 15.1], [-8.564, -6.308, 15.347], [-5.736, 2.787, 15.385], [-6.784, -0.098, 14.906], [-9.122, -0.884, 15.759], [-10.205, -4.017, 15.59], [-11.168, -7.043, 15.969], [-8.062, 1.851, 16.169], [-5.114, -3.515, 16.044], [-6.166, -6.887, 16.241], [-7.216, -9.766, 16.269], [-4.125, -0.741, 16.177], [-3.584, -5.918, 16.628], [-4.532, -8.73, 16.994], [-1.393, 0.477, 17.263], [-2.544, -2.713, 17.081], [-6.29, -1.612, 17.39], [-7.224, -4.789, 17.5], [-8.177, -7.807, 17.813], [-5.049, 1.091, 17.728], [-9.078, -2.557, 17.786], [-9.968, -5.525, 17.828], [-6.908, 3.279, 18.074], [-8.189, 0.328, 18.279], [-4.735, -3.989, 18.581], [-5.656, -6.858, 18.998], [-6.544, -9.708, 19.254], [-3.233, -0.492, 19.216], [-3.138, -5.934, 19.303], [-3.932, -8.934, 19.54], [-0.692, -0.02, 19.758], [-2.483, -2.985, 19.678], [-7.152, -2.993, 19.604], [-7.939, -6.074, 20.035], [-9.007, -9.282, 19.946], [-6.045, -0.166, 19.82], [-9.166, -0.935, 20.66], [-9.546, -3.945, 20.342], [-10.38, -6.896, 20.423], [-7.439, 1.844, 20.764], [-5.832, -4.933, 21.219], [-6.784, -8.068, 21.661], [-3.621, 1.08, 22.236], [-4.878, -2.205, 20.844], [-3.316, -4.141, 22.392], [-4.035, -7.15, 21.532], [-4.923, -10.258, 21.652], [-1.864, -1.168, 21.754]]}, "structure_relaxed_in_r2scan": {"lattice_angstrom": [[-8.029, 4.015, 0.0], [-4.015, -12.044, 0.0], [-1.952, -3.869, 36.734]], "species": ["Au", "Au", "Au", "Au", "Ga", "Ga", "Ga", "Ga", "Ga", "Ga", "Ga", "Au", "Au", "Au", "Ga", "Au", "Au", "Au", "Au", "Au", "Au", "Au", "Au", "Au", "Al", "Al", "Al", "Al", "Al", "Al", "Al", "As", "As", "As", "As", "As", "As", "As", "Ga", "Ga", "Ga", "Ga", "Ga", "Ga", "Ga", "As", "As", "As", "As", "As", "As", "As", "Al", "Al", "Al", "Al", "Al", "Al", "Al", "As", "As", "As", "As", "As", "As", "As", "Ga", "Ga", "Ga", "Ga", "Ga", "Ga", "Ga", "As", "As", "As", "As", "As", "As", "As", "Al", "Al", "Al", "Al", "Al", "Al", "Al", "As", "As", "As", "As", "As", "As", "As", "Ga", "Ga", "Ga", "Ga", "Ga", "Ga", "Ga", "As", "As", "As", "As", "As", "As", "As", "Al", "Al", "Al", "Al", "Al", "Al", "Al", "As", "As", "As", "As", "As", "As", "As", "Ga", "Ga", "Ga", "Ga", "Ga", "Ga", "Ga", "Au", "Au", "Au", "Au", "Au", "Au", "Au", "Ga", "Ga", "Ga", "Ga", "Ga", "Ga", "Ga", "Au", "Au", "Au", "Au", "Au", "Au", "Au", "Au", "Au", "Au", "Au", "Au", "Au", "Au", "Au", "Ga", "Ga", "Ga", "Ga", "Ga", "Ga", "Ga", "Ga", "Au", "Au", "Au", "Au", "Au", "Au", "Au", "Au", "Au", "Au", "Au", "Au", "Au", "Au", "Au", "Au", "Ga", "Ga", "Ga", "Ga", "Ga", "Ga", "Ga", "Ga", "Au", "Au", "Au", "Au", "Au", "Au", "Au", "Au", "Au", "Au", "Au", "Au"], "cartesian_positions_angstrom": [[-5.602, 1.181, -14.55], [-7.475, -4.829, -14.269], [-8.256, -8.254, -14.253], [-6.194, -1.949, -13.84], [-10.794, -7.619, -14.076], [-8.711, -2.669, -13.732], [-8.019, 0.001, -13.764], [-5.988, -9.725, -13.562], [-4.027, -7.404, -12.53], [-3.854, -0.581, -13.006], [-4.494, -3.74, -12.603], [-7.508, 2.263, -12.621], [-2.271, -2.497, -12.51], [-2.519, -5.382, -12.44], [-8.013, -6.261, -12.307], [-3.636, -9.959, -12.199], [-3.994, 1.858, -12.059], [-6.701, -3.955, -11.472], [-6.008, -0.094, -11.585], [-6.281, -7.988, -11.423], [-9.74, -7.985, -11.47], [-9.563, -4.048, -11.495], [-1.513, 0.05, -11.422], [-8.657, 0.007, -10.821], [-6.025, 1.95, -10.048], [-6.087, -1.99, -9.98], [-6.088, -5.934, -9.981], [-6.026, -10.104, -9.938], [-9.956, -2.054, -9.961], [-1.96, -1.893, -9.94], [-10.047, -5.999, -9.942], [-4.023, -2.018, -8.595], [-4.01, -5.999, -8.614], [-4.039, 1.972, -8.517], [-7.973, 2.001, -8.5], [-4.017, -9.987, -8.5], [-8.044, -6.032, -8.475], [-8.011, -2.032, -8.43], [-3.994, -4.013, -7.146], [-4.014, -0.028, -7.11], [-8.029, -8.061, -7.093], [-4.019, -7.982, -7.106], [-4.005, -12.013, -7.088], [-8.014, 0.006, -7.05], [-8.027, -4.052, -7.03], [-10.031, -8.03, -5.666], [-10.055, -4.006, -5.658], [-2.016, -4.012, -5.675], [-6.02, -8.025, -5.673], [-5.986, -4.019, -5.674], [-6.002, -0.006, -5.656], [-2.008, -0.006, -5.679], [-6.022, 2.007, -4.256], [-10.037, -6.022, -4.256], [-2.007, -6.022, -4.256], [-6.022, -10.037, -4.256], [-6.022, -6.022, -4.256], [-6.022, -2.007, -4.256], [-2.007, -2.007, -4.256], [-4.015, 2.007, -2.844], [-8.029, -6.022, -2.844], [-8.029, -2.007, -2.844], [-4.015, -10.037, -2.844], [-4.015, -6.022, -2.844], [-4.015, -2.007, -2.844], [-8.029, 2.007, -2.844], [-8.029, -8.029, -1.422], [-8.029, -4.015, -1.422], [-8.029, 0.0, -1.422], [-4.015, -8.029, -1.422], [-4.015, -4.015, -1.422], [-4.015, 0.0, -1.422], [0.0, 0.0, -1.422], [-10.037, -8.029, 0.0], [-10.037, -4.015, 0.0], [-2.007, -4.015, 0.0], [-6.022, -8.029, 0.0], [-6.022, -4.015, 0.0], [-6.022, 0.0, 0.0], [-2.007, 0.0, 0.0], [-6.022, 2.007, 1.411], [-10.037, -6.022, 1.411], [-2.007, -6.022, 1.411], [-6.022, -10.037, 1.411], [-6.022, -6.022, 1.411], [-6.022, -2.007, 1.411], [-2.007, -2.007, 1.411], [-4.015, 2.007, 2.822], [-8.029, -6.022, 2.822], [-8.029, -2.007, 2.822], [-4.015, -10.037, 2.822], [-4.015, -6.022, 2.822], [-4.015, -2.007, 2.822], [-8.029, 2.007, 2.822], [-8.029, -8.029, 4.245], [-8.029, -4.015, 4.245], [-8.029, 0.0, 4.245], [-4.015, -8.029, 4.245], [-4.015, -4.015, 4.245], [-4.015, 0.0, 4.245], [0.0, 0.0, 4.245], [-10.038, -8.064, 5.67], [-10.034, -4.013, 5.645], [-2.007, -3.978, 5.672], [-6.03, -8.062, 5.662], [-6.019, -3.99, 5.658], [-6.02, 0.018, 5.693], [-2.016, -0.03, 5.679], [-6.006, -6.024, 7.017], [-10.054, -6.036, 7.032], [-10.029, -1.992, 7.032], [-6.013, -1.995, 7.108], [-6.059, -10.076, 7.092], [-2.013, -2.003, 7.164], [-6.02, 2.009, 7.162], [-8.022, -6.02, 8.395], [-4.003, -6.005, 8.413], [-4.025, -10.031, 8.436], [-8.056, -1.957, 8.474], [-4.044, -2.009, 8.586], [-4.001, 1.976, 8.608], [-8.028, 2.022, 8.608], [-8.133, -4.006, 9.798], [-3.95, -7.99, 9.843], [-7.879, -7.969, 9.907], [-4.095, -4.078, 9.949], [-3.976, -11.97, 9.988], [-4.106, -0.028, 10.114], [-8.086, -0.011, 10.023], [-10.041, -4.61, 11.325], [-6.211, -4.497, 11.396], [-5.967, -7.55, 11.532], [-9.873, -7.634, 11.415], [-1.966, 0.215, 11.585], [-2.074, -4.161, 11.589], [-6.16, -0.193, 11.708], [-4.634, -9.66, 12.042], [-3.086, -1.923, 12.394], [-4.086, -5.735, 12.36], [-7.578, -2.413, 12.216], [-5.613, 2.172, 12.594], [-8.099, -6.036, 12.707], [-8.341, 0.91, 13.161], [-7.772, 3.389, 13.332], [-9.855, -2.483, 13.326], [-10.674, -5.924, 13.693], [-7.557, -8.569, 13.656], [-4.028, 0.427, 13.719], [-5.339, -2.349, 13.532], [-5.986, -5.199, 14.19], [-3.037, -3.944, 14.365], [-4.495, -7.664, 14.189], [-5.454, -10.442, 14.432], [-1.96, -1.183, 14.856], [-7.716, -3.121, 15.088], [-8.512, -6.29, 15.395], [-5.689, 2.865, 15.399], [-6.678, -0.108, 14.877], [-9.055, -0.83, 15.734], [-10.186, -4.004, 15.55], [-11.26, -7.024, 15.994], [-8.002, 1.771, 16.205], [-5.067, -3.486, 16.019], [-6.138, -6.855, 16.245], [-7.163, -9.649, 16.2], [-4.148, -0.706, 16.187], [-3.637, -5.88, 16.511], [-4.621, -8.816, 16.934], [-1.529, 0.469, 17.264], [-2.559, -2.726, 17.109], [-6.311, -1.616, 17.396], [-7.252, -4.806, 17.555], [-8.159, -7.807, 17.857], [-4.953, 1.181, 17.732], [-9.118, -2.589, 17.663], [-10.02, -5.52, 17.786], [-6.922, 3.313, 18.011], [-8.207, 0.305, 18.361], [-4.764, -4.028, 18.572], [-5.627, -6.94, 19.026], [-6.565, -9.741, 19.335], [-3.302, -0.485, 19.312], [-3.163, -6.006, 19.157], [-3.953, -8.991, 19.505], [-0.712, -0.041, 19.718], [-2.56, -3.047, 19.713], [-7.177, -2.956, 19.558], [-7.977, -6.048, 19.958], [-9.007, -9.227, 19.97], [-5.993, -0.14, 19.76], [-9.263, -1.04, 20.633], [-9.526, -3.938, 20.276], [-10.402, -6.908, 20.374], [-7.348, 1.892, 20.732], [-5.861, -4.981, 21.168], [-6.796, -7.994, 21.6], [-3.637, 1.129, 22.242], [-4.943, -2.234, 20.845], [-3.358, -4.147, 22.334], [-3.994, -7.196, 21.5], [-4.96, -10.278, 21.65], [-1.824, -1.207, 21.719]]}}, {"contact_face": "(001)", "contact_strains_percent": [0.1, -6.2], "area_angstrom2": 112.8, "formula": "Al28As49Au68Ga60", "electron_barrier_eV": 1.12, "hole_barrier_eV": 0.62, "interface_energy_J_per_m2": 0.45, "k_mesh": [4, 2, 1], "largest_force_eV_per_angstrom": 0.076, "relaxation_settled": true, "thickest_mixed_layer_angstrom": 0.0, "contact_atoms": 100, "contact_atoms_over_3.6_angstrom_from_the_semiconductors": 73, "structure_from_the_learned_potential": {"lattice_angstrom": [[4.015, 8.029, 0.0], [-12.044, 4.015, 0.0], [4.091, -4.013, 37.224]], "species": ["Au", "Au", "Au", "Au", "Ga", "Ga", "Ga", "Ga", "Ga", "Ga", "Ga", "Au", "Au", "Ga", "Au", "Au", "Au", "Au", "Au", "Au", "Au", "Au", "Au", "Au", "Al", "Al", "Al", "Al", "Al", "Al", "Al", "As", "As", "As", "As", "As", "As", "As", "Ga", "Ga", "Ga", "Ga", "Ga", "Ga", "Ga", "As", "As", "As", "As", "As", "As", "As", "Al", "Al", "Al", "Al", "Al", "Al", "Al", "As", "As", "As", "As", "As", "As", "As", "Ga", "Ga", "Ga", "Ga", "Ga", "Ga", "Ga", "As", "As", "As", "As", "As", "As", "As", "Al", "Al", "Al", "Al", "Al", "Al", "Al", "As", "As", "As", "As", "As", "As", "As", "Ga", "Ga", "Ga", "Ga", "Ga", "Ga", "Ga", "As", "As", "As", "As", "As", "As", "As", "Al", "Al", "Al", "Al", "Al", "Al", "Al", "As", "As", "As", "As", "As", "As", "As", "Ga", "Ga", "Ga", "Ga", "Ga", "Ga", "Ga", "Au", "Au", "Au", "Au", "Au", "Au", "Au", "Ga", "Au", "Ga", "Ga", "Ga", "Ga", "Ga", "Ga", "Au", "Ga", "Au", "Au", "Au", "Au", "Au", "Au", "Au", "Au", "Au", "Au", "Au", "Au", "Au", "Au", "Au", "Ga", "Ga", "Ga", "Ga", "Ga", "Ga", "Ga", "Ga", "Au", "Au", "Au", "Au", "Au", "Au", "Au", "Au", "Au", "Au", "Au", "Au", "Au", "Au", "Au", "Au", "Ga", "Ga", "Ga", "Ga", "Ga", "Ga", "Ga", "Ga", "Au", "Au", "Au", "Au", "Au", "Au", "Au", "Au", "Au", "Au", "Au", "Au"], "cartesian_positions_angstrom": [[-11.304, 4.084, -14.387], [-5.235, 1.904, -14.423], [-2.248, 0.914, -14.337], [-7.858, 2.568, -13.659], [-1.818, 7.471, -14.344], [2.005, 6.442, -13.694], [-6.278, 9.859, -13.56], [-5.664, 5.88, -13.179], [0.625, 3.56, -12.881], [-8.576, 5.974, -12.87], [-3.748, 2.087, -12.368], [-0.277, 5.943, -12.551], [-3.191, 6.098, -12.609], [-3.98, 8.59, -12.083], [-0.241, 1.372, -12.048], [-8.155, 10.554, -11.885], [-9.758, 3.986, -11.638], [-1.733, 3.742, -11.53], [-9.314, 8.016, -11.387], [-7.016, 4.257, -11.528], [-6.412, 8.079, -11.547], [-1.537, 8.303, -11.519], [1.4, 7.938, -11.448], [-4.411, 4.131, -10.904], [-1.996, 6.022, -10.188], [-10.07, 5.986, -10.094], [-6.081, 6.14, -9.961], [-6.107, 10.065, -9.964], [-5.953, 2.191, -9.981], [2.047, 5.994, -9.927], [-2.008, 1.824, -9.898], [-0.043, 5.994, -8.601], [-8.086, 6.017, -8.534], [-3.976, 6.049, -8.594], [-4.014, 10.078, -8.601], [0.031, 1.986, -8.531], [-8.037, 10.051, -8.421], [-4.01, 2.017, -8.444], [-4.005, 8.073, -7.14], [-0.01, 4.018, -7.124], [-0.02, 7.987, -7.1], [-8.032, 4.022, -7.11], [-8.04, 7.999, -7.066], [0.019, 0.021, -7.039], [-3.993, 4.055, -7.08], [-10.012, 4.015, -5.65], [1.987, 4.014, -5.672], [-6.02, 4.022, -5.682], [-6.004, 8.025, -5.685], [1.995, 8.026, -5.669], [-1.992, 4.022, -5.665], [-2.02, 8.023, -5.678], [-6.022, 10.037, -4.256], [-10.037, 6.022, -4.256], [-6.022, 2.007, -4.256], [-6.022, 6.022, -4.256], [2.007, 6.022, -4.256], [-2.007, 2.007, -4.256], [-2.007, 6.022, -4.256], [-4.015, 10.037, -2.844], [-8.029, 6.022, -2.844], [-4.015, 2.007, -2.844], [-4.015, 6.022, -2.844], [-8.029, 10.037, -2.844], [0.0, 2.007, -2.844], [0.0, 6.022, -2.844], [-8.029, 4.015, -1.422], [-8.029, 8.029, -1.422], [-4.015, 4.015, -1.422], [-4.015, 8.029, -1.422], [0.0, 0.0, -1.422], [0.0, 4.015, -1.422], [0.0, 8.029, -1.422], [-10.037, 4.015, 0.0], [2.007, 4.015, 0.0], [-6.022, 4.015, 0.0], [-6.022, 8.029, 0.0], [2.007, 8.029, 0.0], [-2.007, 4.015, 0.0], [-2.007, 8.029, 0.0], [-6.022, 10.037, 1.411], [-10.037, 6.022, 1.411], [-6.022, 2.007, 1.411], [-6.022, 6.022, 1.411], [2.007, 6.022, 1.411], [-2.007, 2.007, 1.411], [-2.007, 6.022, 1.411], [-4.015, 10.037, 2.822], [-8.029, 6.022, 2.822], [-4.015, 2.007, 2.822], [-4.015, 6.022, 2.822], [-8.029, 10.037, 2.822], [0.0, 2.007, 2.822], [0.0, 6.022, 2.822], [-8.029, 4.015, 4.245], [-8.029, 8.029, 4.245], [-4.015, 4.015, 4.245], [-4.015, 8.029, 4.245], [0.0, 0.0, 4.245], [0.0, 4.015, 4.245], [0.0, 8.029, 4.245], [-10.037, 3.996, 5.66], [2.009, 4.03, 5.651], [-6.028, 3.979, 5.69], [-6.021, 7.995, 5.684], [2.02, 8.054, 5.663], [-2.01, 4.01, 5.675], [-2.011, 8.053, 5.697], [-10.073, 6.026, 7.026], [2.062, 6.046, 7.046], [-2.014, 6.028, 7.067], [-2.0, 2.013, 7.104], [-6.02, 10.013, 7.075], [-6.04, 5.973, 7.1], [-2.023, 10.038, 7.173], [0.043, 6.05, 8.41], [-8.103, 5.998, 8.447], [-3.98, 2.001, 8.567], [0.022, 2.024, 8.511], [-8.002, 10.067, 8.508], [-4.013, 5.976, 8.526], [-4.079, 9.992, 8.574], [0.168, 4.079, 9.855], [0.042, 7.973, 9.936], [-8.068, 8.011, 9.871], [-8.331, 4.027, 9.936], [-3.753, 3.999, 10.005], [0.012, 0.039, 9.982], [-4.157, 7.961, 10.022], [-6.155, 4.403, 11.168], [-2.011, 7.63, 11.426], [-6.197, 7.366, 11.482], [-1.678, 4.57, 11.478], [2.088, 4.38, 11.469], [2.04, 8.003, 11.538], [-10.157, 3.971, 11.69], [-2.261, 10.046, 12.142], [-3.949, 3.201, 12.521], [-1.502, 2.238, 12.691], [-6.234, 9.611, 12.643], [-10.555, 6.269, 12.756], [-7.4, 5.527, 13.107], [-0.009, 7.246, 13.016], [2.844, 6.211, 13.192], [-4.064, 8.288, 13.339], [-4.617, 5.768, 13.07], [-8.141, 3.054, 13.611], [0.306, 4.72, 13.617], [-8.158, 7.883, 13.757], [-2.252, 5.951, 13.948], [-1.032, 9.397, 14.442], [-7.155, 11.417, 14.4], [1.87, 8.357, 14.561], [-5.801, 4.33, 14.904], [-9.184, 5.397, 14.963], [-0.036, 2.232, 14.923], [-2.842, 3.318, 15.08], [-3.028, 7.913, 15.928], [-5.969, 8.848, 15.47], [2.856, 5.793, 15.846], [-0.179, 6.814, 15.842], [-5.208, 6.452, 16.245], [-8.274, 7.414, 16.394], [0.686, 4.362, 16.34], [-2.298, 5.379, 16.591], [-6.385, 2.401, 16.625], [-9.396, 3.309, 16.523], [-0.401, 0.301, 16.694], [-3.436, 1.412, 16.732], [-4.44, 4.083, 17.505], [-7.418, 4.954, 17.298], [-10.489, 6.054, 17.409], [-1.345, 2.996, 17.552], [-4.383, 9.393, 17.998], [-7.322, 10.303, 18.046], [1.547, 7.374, 18.122], [-1.308, 8.375, 18.25], [-3.594, 6.569, 18.612], [-6.516, 7.492, 18.321], [-9.65, 8.596, 18.512], [-0.545, 5.514, 18.594], [-6.319, 2.925, 19.391], [-9.369, 3.935, 19.275], [-0.303, 0.774, 19.357], [-3.258, 1.942, 19.465], [-4.209, 4.356, 20.175], [-7.158, 5.435, 19.872], [-10.261, 6.479, 19.924], [-1.322, 3.453, 20.18], [-3.048, 8.537, 20.313], [-6.0, 9.494, 20.248], [2.949, 6.504, 20.291], [-0.137, 7.396, 20.524], [-5.199, 6.804, 21.014], [-8.031, 7.93, 20.842], [0.681, 4.895, 21.186], [-2.201, 5.769, 21.097], [-0.917, 9.563, 21.833], [-4.183, 10.6, 21.753], [-6.913, 11.682, 22.834], [1.802, 8.456, 21.922], [-5.99, 4.229, 22.187], [-8.901, 5.286, 21.813], [0.078, 2.102, 21.868], [-3.162, 3.6, 22.794]]}, "structure_relaxed_in_r2scan": {"lattice_angstrom": [[4.015, 8.029, 0.0], [-12.044, 4.015, 0.0], [4.165, -3.981, 37.191]], "species": ["Au", "Au", "Au", "Au", "Ga", "Ga", "Ga", "Ga", "Ga", "Ga", "Ga", "Au", "Au", "Ga", "Au", "Au", "Au", "Au", "Au", "Au", "Au", "Au", "Au", "Au", "Al", "Al", "Al", "Al", "Al", "Al", "Al", "As", "As", "As", "As", "As", "As", "As", "Ga", "Ga", "Ga", "Ga", "Ga", "Ga", "Ga", "As", "As", "As", "As", "As", "As", "As", "Al", "Al", "Al", "Al", "Al", "Al", "Al", "As", "As", "As", "As", "As", "As", "As", "Ga", "Ga", "Ga", "Ga", "Ga", "Ga", "Ga", "As", "As", "As", "As", "As", "As", "As", "Al", "Al", "Al", "Al", "Al", "Al", "Al", "As", "As", "As", "As", "As", "As", "As", "Ga", "Ga", "Ga", "Ga", "Ga", "Ga", "Ga", "As", "As", "As", "As", "As", "As", "As", "Al", "Al", "Al", "Al", "Al", "Al", "Al", "As", "As", "As", "As", "As", "As", "As", "Ga", "Ga", "Ga", "Ga", "Ga", "Ga", "Ga", "Au", "Au", "Au", "Au", "Au", "Au", "Au", "Ga", "Au", "Ga", "Ga", "Ga", "Ga", "Ga", "Ga", "Au", "Ga", "Au", "Au", "Au", "Au", "Au", "Au", "Au", "Au", "Au", "Au", "Au", "Au", "Au", "Au", "Au", "Ga", "Ga", "Ga", "Ga", "Ga", "Ga", "Ga", "Ga", "Au", "Au", "Au", "Au", "Au", "Au", "Au", "Au", "Au", "Au", "Au", "Au", "Au", "Au", "Au", "Au", "Ga", "Ga", "Ga", "Ga", "Ga", "Ga", "Ga", "Ga", "Au", "Au", "Au", "Au", "Au", "Au", "Au", "Au", "Au", "Au", "Au", "Au"], "cartesian_positions_angstrom": [[-11.043, 4.188, -14.305], [-5.285, 1.851, -14.439], [-2.383, 0.99, -14.348], [-7.839, 2.568, -13.585], [-1.935, 7.438, -14.384], [1.886, 6.498, -13.71], [-6.244, 9.862, -13.584], [-5.777, 5.934, -13.218], [0.405, 3.567, -13.041], [-8.938, 5.817, -13.026], [-3.86, 2.04, -12.323], [-0.373, 5.935, -12.546], [-3.288, 6.102, -12.631], [-3.982, 8.583, -12.026], [-0.405, 1.389, -12.15], [-8.219, 10.524, -11.955], [-9.944, 3.998, -11.522], [-1.901, 3.736, -11.538], [-9.478, 7.99, -11.512], [-7.177, 4.406, -11.548], [-6.436, 8.172, -11.441], [-1.562, 8.289, -11.457], [1.371, 7.874, -11.422], [-4.571, 4.166, -10.967], [-1.967, 6.03, -10.19], [-9.995, 6.021, -10.02], [-6.051, 6.197, -9.95], [-6.07, 10.128, -9.87], [-5.916, 2.201, -9.961], [2.091, 5.939, -9.925], [-1.976, 1.773, -9.922], [-0.015, 5.966, -8.599], [-8.035, 6.038, -8.492], [-3.942, 6.034, -8.613], [-3.968, 10.092, -8.565], [0.045, 1.988, -8.535], [-8.025, 10.04, -8.394], [-3.966, 1.995, -8.443], [-3.978, 8.063, -7.142], [-0.006, 4.003, -7.117], [0.004, 7.974, -7.107], [-8.007, 4.026, -7.085], [-8.02, 8.018, -7.034], [0.027, 0.024, -7.044], [-3.97, 4.039, -7.094], [-10.005, 4.018, -5.651], [1.991, 4.012, -5.664], [-5.995, 4.023, -5.676], [-5.98, 8.026, -5.678], [2.008, 8.026, -5.667], [-1.986, 4.021, -5.661], [-1.999, 8.017, -5.68], [-6.022, 10.037, -4.256], [-10.037, 6.022, -4.256], [-6.022, 2.007, -4.256], [-6.022, 6.022, -4.256], [2.007, 6.022, -4.256], [-2.007, 2.007, -4.256], [-2.007, 6.022, -4.256], [-4.015, 10.037, -2.844], [-8.029, 6.022, -2.844], [-4.015, 2.007, -2.844], [-4.015, 6.022, -2.844], [-8.029, 10.037, -2.844], [0.0, 2.007, -2.844], [0.0, 6.022, -2.844], [-8.029, 4.015, -1.422], [-8.029, 8.029, -1.422], [-4.015, 4.015, -1.422], [-4.015, 8.029, -1.422], [0.0, 0.0, -1.422], [0.0, 4.015, -1.422], [0.0, 8.029, -1.422], [-10.037, 4.015, 0.0], [2.007, 4.015, 0.0], [-6.022, 4.015, 0.0], [-6.022, 8.029, 0.0], [2.007, 8.029, 0.0], [-2.007, 4.015, 0.0], [-2.007, 8.029, 0.0], [-6.022, 10.037, 1.411], [-10.037, 6.022, 1.411], [-6.022, 2.007, 1.411], [-6.022, 6.022, 1.411], [2.007, 6.022, 1.411], [-2.007, 2.007, 1.411], [-2.007, 6.022, 1.411], [-4.015, 10.037, 2.822], [-8.029, 6.022, 2.822], [-4.015, 2.007, 2.822], [-4.015, 6.022, 2.822], [-8.029, 10.037, 2.822], [0.0, 2.007, 2.822], [0.0, 6.022, 2.822], [-8.029, 4.015, 4.245], [-8.029, 8.029, 4.245], [-4.015, 4.015, 4.245], [-4.015, 8.029, 4.245], [0.0, 0.0, 4.245], [0.0, 4.015, 4.245], [0.0, 8.029, 4.245], [-10.043, 3.997, 5.646], [2.006, 4.031, 5.643], [-6.026, 3.972, 5.675], [-6.025, 7.993, 5.672], [2.015, 8.052, 5.662], [-2.01, 4.009, 5.672], [-2.009, 8.054, 5.691], [-10.08, 6.026, 7.016], [2.049, 6.04, 7.054], [-2.004, 6.026, 7.07], [-2.01, 2.011, 7.112], [-6.025, 10.016, 7.059], [-6.048, 5.966, 7.083], [-2.014, 10.038, 7.173], [0.037, 6.047, 8.434], [-8.106, 5.998, 8.425], [-3.986, 2.003, 8.589], [0.019, 2.034, 8.502], [-8.006, 10.043, 8.491], [-4.02, 5.973, 8.484], [-4.081, 10.008, 8.544], [0.176, 4.067, 9.888], [0.058, 7.97, 9.968], [-8.013, 7.986, 9.866], [-8.386, 4.032, 9.906], [-3.755, 4.029, 10.001], [-0.036, 0.024, 9.924], [-4.199, 7.964, 9.941], [-6.198, 4.385, 11.112], [-2.073, 7.593, 11.351], [-6.148, 7.373, 11.478], [-1.695, 4.628, 11.478], [2.124, 4.364, 11.473], [2.076, 8.002, 11.564], [-10.216, 3.907, 11.646], [-2.296, 10.024, 12.08], [-4.021, 3.299, 12.528], [-1.545, 2.294, 12.629], [-6.303, 9.589, 12.713], [-10.447, 6.236, 12.72], [-7.31, 5.55, 13.099], [-0.053, 7.387, 12.989], [2.762, 6.165, 13.266], [-4.101, 8.362, 13.385], [-4.605, 5.842, 13.171], [-8.142, 3.085, 13.562], [0.346, 4.888, 13.618], [-8.095, 7.89, 13.803], [-2.223, 6.046, 13.968], [-1.1, 9.459, 14.395], [-7.187, 11.479, 14.357], [1.901, 8.412, 14.502], [-5.803, 4.325, 14.91], [-9.132, 5.358, 14.916], [0.006, 2.345, 14.775], [-2.798, 3.361, 15.013], [-3.065, 7.971, 15.931], [-6.041, 8.826, 15.601], [3.037, 5.808, 15.896], [-0.175, 6.942, 15.836], [-5.242, 6.412, 16.27], [-8.283, 7.326, 16.431], [0.757, 4.47, 16.256], [-2.296, 5.411, 16.565], [-6.412, 2.41, 16.595], [-9.503, 3.292, 16.527], [-0.391, 0.377, 16.62], [-3.4, 1.431, 16.655], [-4.342, 3.914, 17.494], [-7.445, 4.823, 17.316], [-10.449, 5.982, 17.358], [-1.204, 2.992, 17.415], [-4.402, 9.356, 18.021], [-7.314, 10.262, 18.223], [1.647, 7.325, 18.021], [-1.315, 8.394, 18.22], [-3.682, 6.487, 18.523], [-6.548, 7.406, 18.37], [-9.638, 8.531, 18.451], [-0.511, 5.557, 18.494], [-6.352, 2.921, 19.327], [-9.392, 3.907, 19.408], [-0.228, 0.762, 19.302], [-3.035, 1.784, 19.334], [-4.095, 4.154, 20.164], [-7.124, 5.39, 19.928], [-10.191, 6.46, 19.933], [-1.322, 3.561, 20.068], [-3.011, 8.468, 20.278], [-5.928, 9.43, 20.277], [2.904, 6.492, 20.248], [-0.138, 7.431, 20.462], [-5.112, 6.924, 21.01], [-8.05, 7.863, 20.837], [0.664, 5.004, 21.104], [-2.298, 5.851, 21.022], [-0.762, 9.748, 21.576], [-4.044, 10.538, 21.732], [-7.041, 11.754, 22.83], [1.83, 8.448, 21.893], [-5.907, 4.352, 22.103], [-8.885, 5.184, 21.901], [0.036, 2.177, 21.782], [-3.3, 3.703, 23.076]]}}], "notes_on_the_results": {"notes": ["the search could add or remove atoms at the chemical potentials given, as if from a reservoir, and the interface energy includes what that gained; had the two crystals been their only source, with pure elements left over or the alloy's proportions shifted, the same cells would give 0.55 J/m², or less if those elements reacted in turn", "the learned potential has this contact's own cell up to 4% from r²SCAN's, so its choice of cells, and the strain energy that the interface energy rests on, are less sure", "along (001) this ordered alloy is a stack of pure planes, and the search tried only three of each face's four endings, so which parent compound's layer meets the contact, and a surplus of up to a plane, may come from that limit or from only a slight preference"]}, "run_times": ["structure search with the learned potential PET-MAD, 3 runs (202 to 222 atoms): 1,182 to 1,872 s each on 16 vCPUs (AMD EPYC).", "r²SCAN relaxation in our DFT code, 3 runs (202 to 222 atoms): 401 to 437 s each on 60 vCPUs (AMD EPYC, Intel Xeon).", "r²SCAN single point in our DFT code (222 atoms): 1,356 s on 60 vCPUs (Intel Xeon).", "r²SCAN single point in our DFT code, 2 runs (202 to 205 atoms): 249 to 376 s each on 60 vCPUs (AMD EPYC, Intel Xeon)."]}